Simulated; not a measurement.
{"formula": "C4H12Cl4FeN", "space_group": "Pma2", "property": "magnetic ground state among collinear orders", "method": {"name": "r²SCAN+rVV10", "program": "dft", "known_error": "On insulators without a U in our tests, it told rightly whether a magnet has a net moment or is an antiferromagnet in 124 of 135, missed measured ordered moments by 0.4 μB on average, and gave an order to 9 of 22 that really have none. Its competing phases and elements may have used any of our builds. Put on one zero, their energies agreed within 0.13 meV per atom in nine of ten, but about one magnetic run in fifty ended in another state."}, "notes": ["The moments are spins alone, and a site's is that within a sphere whose radius is about 0.4 of its atom's shortest bond.", "A label such as Cl1 counts that element's sites, in the structure's order.", "Without a U, the gap in r²SCAN+rVV10 of a compound with moments on an open d shell can be several times too narrow."], "caution": "Some of these results are doubtful; see the notes after them.", "structure": {"cell": {"a": 13.864, "b": 6.358, "c": 6.192}, "sites": [["N", "2a", 0, 0, 0.0221], ["H", "4d", 0.088, 0.1378, 0.261], ["H", "4d", 0.035, 0.7773, 0.2628], ["H", "4d", 0.0634, 0.8114, 0.7801], ["H", "4d", 0.0465, 0.3138, 0.0582], ["H", "4d", 0.1437, 0.8962, 0.9873], ["H", "4d", 0.1041, 0.0787, 0.7865], ["Fe", "2c", 0.25, 0.5704, 0.4288], ["C", "4d", 0.0266, 0.1824, 0.1618], ["C", "4d", 0.0841, 0.9425, 0.883], ["Cl", "2c", 0.25, 0.4788, 0.088], ["Cl", "2c", 0.25, 0.9185, 0.4412], ["Cl", "4d", 0.1193, 0.4503, 0.5849]], "relaxed_in": "r²SCAN+rVV10", "starting_structure": "a calculated one from the Materials Project"}, "values": {"magnetic_order": "antiferromagnetic", "kind_of_order_is_decided_in_this_method": true, "net_moment_μB_per_formula_unit": 0.0, "site_moments_μB": {"Fe": [3.77, -3.77], "Cl1": [0.18, -0.18], "Cl2": [0.16, -0.16], "Cl3": [0.16, -0.16]}, "list_of_orders": [{"order": "spins opposed in all of the Fe–Fe pairs at 6.19 Å, none at 6.36 Å and all at 7.00 Å", "energy_meV_per_magnetic_atom": -4.9}, {"order": "the ground state's order (spins opposed in none of the Fe–Fe pairs at 6.19 Å, none at 6.36 Å and all at 7.00 Å)", "energy_meV_per_magnetic_atom": -4.8}, {"order": "spins opposed in all of the Fe–Fe pairs at 6.19 Å, all at 6.36 Å and all at 7.00 Å", "energy_meV_per_magnetic_atom": -4.1}, {"order": "spins opposed in none of the Fe–Fe pairs at 6.19 Å, all at 6.36 Å and all at 7.00 Å", "energy_meV_per_magnetic_atom": -4.0}, {"order": "parallel spins", "energy_meV_per_magnetic_atom": 0}]}, "ground_state": {"method": "r²SCAN+rVV10", "program": "dft", "energy_above_hull_meV_per_atom": 70}, "notes_on_the_results": {"notes": ["By their coarse meshes of k-points, the list's energies can be several meV off.", "Spins are parallel out to 6.36 Å, and opposed in all of the Fe–Fe pairs at 6.99 Å and in all at 8.83 Å. The spins form alternating (100) layers, 6.9 Å apart. With its spins parallel, the net moment is 5.00 μB per formula unit, which counts the spin outside the spheres too.", "This is the lowest state found from 18 collinear starts. The list's distances and energies, per Fe, are from rougher runs with fewer k-points, on the structure relaxed from parallel spins. With the two compared states relaxed and with the full k-points, this state lies 4.9 meV per Fe below parallel spins. The order that is lowest in the list has no final run to set against this one, so the pattern of the opposed spins is in doubt. The list leaves out further states, from −2.5 up."]}}